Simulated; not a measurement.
{"formula": "In3AlAs4", "space_group": "P-43m", "property": "a dopant's or impurity's charge states, levels and formation energy", "of": {"defect": "Pb on Al's site"}, "series": ["Guests on Al's site in In3AlAs4 (P-43m)", "Pb on Al's site in different crystals"], "results": {"r²SCAN+rVV10": {"method": {"name": "r²SCAN+rVV10 supercell at one k-point, searched from several starting structures in PBEsol, corrected for its size, and set against HSE06's band edges, with the energies of the states that are stable or nearly so from a larger supercell of 96 atoms at four k-points", "program": "VASP 6.6.1 for the supercells and the alignment of the band edges, and our DFT code for the host's permittivities, gap in HSE06 and competing phases, with our own scripts for the search, the relaxations and the size correction", "known_error": "As it's run here, 16 levels of single donors were 0.12 eV from measured ones on average, or 39% of their mean depth. It gave no value for 4 more, which may be the harder ones. The tests of the method as it's run here weren't blind: the calculation, and our rules for which values count, were refined after results on those cases had been seen, though nothing was fitted to them. With earlier builds and no larger supercell, a blind test missed our pass mark on 20 donors, whose depths were 0.15 eV from measured ones on average (75% of the mean depth). Formation energies were checked only for 8 interstitial 3d metals in Si, and were 0.43 eV (16%) from measured ones on average, and mostly too low.", "formation_energies": "They are VASP's, all shifted by under 0.01 eV, which is our DFT code's difference from it on single points at a charge of +1, each with its own elements. That is because VASP's PAW files here are lighter."}, "values": {"host_band_gap_in_HSE06_eV": 1.04, "stable_charges": [1, 0], "further_charges_may_be_stable": true, "transition_levels": [{"charges": "+1/0", "above_valence_band_eV": null, "below_conduction_band_eV": null}], "formation_energy_with_fermi_level_at_valence_band_top_eV": {"+1": -0.06, "0": null, "-1": 2.41}, "formation_energy_with_fermi_level_in_mid_gap_eV": 0.46, "growth_for_these_energies": {"favours_the_defect": "most", "chemical_potentials_from_elements_at_0_K_eV": {"Pb": -0.17, "Al": -1.22}, "in_equilibrium_with": ["the phases into which the crystal would decompose, in its place", "elemental As", "solid Pb₃As₂ from Alexandria", "solid AlAs from the Materials Project"]}}, "bader_charges": {"method": "Bader's partition of r²SCAN+rVV10's density in our DFT code, on VASP's structures and spins, in units of e. They are usually much smaller than formal charges.", "by_the_cell's_charge": {"+1": {"guest": 0.64, "atom_that_it_replaces": 2.08, "nearest_neighbours": [{"element": "As", "count": 4, "mean_charge": -0.72, "in_the_perfect_crystal": -1.15}]}}}, "second_code": {"method": "Our DFT code repeated the stable states in r²SCAN+rVV10 as single points on VASP's structures and spins, with its own PAW files and its own energies of the elements. It then searched each for a lower electronic state, with the spin free and the atoms held. The structures, the band edges, any change in a larger supercell and any hydrogen-like estimate are taken from the first calculation, so those aren't checked.", "formation_energy_from_the_elements_in_mid_gap": {"VASP_eV": 1.5, "dft_eV": 1.5, "difference_as_percent": 0.3}, "search_by_charge": {"+1": "It found no state more than 0.05 eV lower."}}}, "HSE06": {"method": {"name": "HSE06 supercell at one k-point, with the atoms relaxed from where r²SCAN+rVV10 left them after a search in PBEsol, and corrected for its size, with r²SCAN+rVV10's changes of energy in a larger supercell of 96 atoms at four k-points", "program": "Our DFT code, after the semilocal runs in VASP 6.6.1, with our own scripts for the search, the relaxations and the size correction", "known_error": "As it's run here, 19 levels of single donors were 0.10 eV from measured ones on average, or 32% of their mean depth. It gave no value for 1 more, which may be the harder ones. The tests of the method as it's run here weren't blind: the calculation, and our rules for which values count, were refined after results on those cases had been seen, though nothing was fitted to them. With an earlier build of VASP, no larger supercell and the atoms held, a blind test missed our pass mark on 20 donors, whose depths were 0.13 eV from measured ones on average (59% of the mean depth)."}, "values": {"host_band_gap_eV": 1.04, "stable_charges": [1, 0], "further_charges_may_be_stable": true, "transition_levels": [{"charges": "+1/0", "above_valence_band_eV": null, "below_conduction_band_eV": null}]}}, "DD-RSH-CAM": {"method": {"name": "DD-RSH-CAM supercell at one k-point, with the atoms relaxed from where r²SCAN+rVV10 left them after a search in PBEsol, and corrected for its size, with r²SCAN+rVV10's changes of energy in a larger supercell of 96 atoms at four k-points", "program": "Our DFT code, after the semilocal runs in VASP 6.6.1, with our own scripts for the search, the relaxations and the size correction", "known_error": "As it's run here, 20 levels of single donors were 0.15 eV from measured ones on average, or 50% of their mean depth, and mostly too deep. The tests of the method as it's run here weren't blind: the calculation, and our rules for which values count, were refined after results on those cases had been seen, though nothing was fitted to them. With an earlier build of VASP, no larger supercell and the atoms held, a blind test missed our pass mark on 17 donors, whose depths were 0.19 eV from measured ones on average (79% of the mean depth)."}, "values": {"host_band_gap_eV": 1.15, "stable_charges": [1, 0], "further_charges_may_be_stable": true, "transition_levels": [{"charges": "+1/0", "above_valence_band_eV": null, "below_conduction_band_eV": null}]}}}, "agreement": "The functionals r²SCAN+rVV10, HSE06 and DD-RSH-CAM agree that this defect can turn positive (a donor level), and that it is stable at a charge of +1 and 0. A level counts here however deep it is, and needn't dope the crystal. Further charges may be stable in each. No level has a value in two of them. Levels that aren't settled in r²SCAN+rVV10, HSE06 and DD-RSH-CAM are left out of this comparison, and may differ more. These results aren't independent: the hybrids start from r²SCAN+rVV10's structures and spins, or from each other's, and try no other charge, and r²SCAN+rVV10 takes HSE06's band edges.", "formation_energy_from_the_elements_in_mid_gap": {"about": "The guest comes from its element at 0 K, and any atom that it replaces returns to its own, so no compound limits their chemical potentials. The Fermi level is in the middle of HSE06's gap, and each method has its own lowest charge there. The elements have r²SCAN's structures and magnetic orders in each method, but for weak moments and moves worth under 0.05 eV, and any change that r²SCAN found in a larger supercell is added in each. Unless it's noted otherwise, the r²SCAN and rev-vdW-DF2 values are VASP's, shifted by our DFT code's difference from it on single points in r²SCAN. The HSE06 value comes from the same code and supercells as its levels, with no dispersion forces. The rev-vdW-DF2 value comes from single points in VASP on r²SCAN's structures and spins, at each charge within 0.5 eV of the lowest in r²SCAN. HSE06's and rev-vdW-DF2's formation energies haven't been checked against measurements.", "r²SCAN+rVV10": {"program": "VASP, shifted towards our DFT code", "charge": 1, "energy_eV": 1.5}, "HSE06": {"no_value": "It isn't settled in this method."}, "rev-vdW-DF2": {"program": "VASP, shifted towards our DFT code", "charge": 1, "energy_eV": 1.65}, "agreement": {"on_the_sign": "they agree", "spread_eV": 0.15, "spread_as_percent_of_the_mean_size": 10}}, "explaining_quantities": {"about": "These are for the first supercell, and the charges that came out stable, except those whose energy is only an estimate. Each functional relaxes from the last one's structure, and stops once it's predicted to gain under 8 meV more (16 in r²SCAN, after its first step), so distances may be a few hundredths of an Å off its own minimum, or still the last one's. One k-point can split bonds that should be equal, by as much as 6% for a soft centre in a narrow gap, and so a splitting of that size doesn't show a real distortion. A guest's move off its site may be false too. Orbitals are Kohn–Sham ones at the supercell's one k-point, which misses the band edges, and count from that functional's own valence-band top with no correction for the cell's charge, so they aren't transition levels. The nearest atoms needn't all be bonded.", "host_band_edges_on_r²SCAN+rVV10's_structure_with_the_mean_potentials_aligned": {"r²SCAN+rVV10": {"valence_band_top_eV": 0.0, "conduction_band_bottom_eV": 0.74}, "HSE06": {"valence_band_top_eV": -0.17, "conduction_band_bottom_eV": 0.87}}, "host_static_permittivity_in_r²SCAN_principal_values": [13.6, 13.6, 13.6], "r²SCAN+rVV10": {"moments_and_shares": "within VASP's atomic spheres", "nearest_atoms_of_the_replaced_atom_Å": {"As": [2.48, 2.48, 2.48, 2.48]}, "by_charge": {"+1": {"no_atom_moved_in_this_functional": true, "nearest_atoms_Å": {"As": [2.7, 2.7, 2.7, 2.7]}, "guest_off_its_site_Å": 0.01, "largest_move_of_a_host_atom_Å": 0.24, "the_cell's_moment_μB": 0, "highest_filled_orbital": {"eV": -0.53, "percent_on_the_guest": 1}, "lowest_empty_orbital": {"eV": 1.1, "percent_on_the_guest": 23}}}}, "HSE06": {"moments_and_shares": "Hirshfeld's and Voronoi's, in our DFT code", "nearest_atoms_of_the_replaced_atom_Å": {"As": [2.48, 2.48, 2.48, 2.48]}, "by_charge": {"+1": {"is_settled": false, "nearest_atoms_Å": {"As": [2.69, 2.69, 2.69, 2.69]}, "guest_off_its_site_Å": 0.01, "largest_move_of_a_host_atom_Å": 0.21, "the_cell's_moment_μB": 0, "highest_filled_orbital": {"eV": -0.58, "percent_on_the_guest": 1}, "lowest_empty_orbital": {"eV": 1.55, "percent_on_the_guest": 14}}}}, "DD-RSH-CAM": {"moments_and_shares": "Hirshfeld's and Voronoi's, in our DFT code", "nearest_atoms_of_the_replaced_atom_Å": {"As": [2.48, 2.48, 2.48, 2.48]}, "by_charge": {"+1": {"is_settled": false, "nearest_atoms_Å": {"As": [2.69, 2.69, 2.69, 2.69]}, "guest_off_its_site_Å": 0.01, "largest_move_of_a_host_atom_Å": 0.22, "the_cell's_moment_μB": 0, "highest_filled_orbital": {"eV": -0.57, "percent_on_the_guest": 1}, "lowest_empty_orbital": {"eV": 1.65, "percent_on_the_guest": 14}}}}}, "structure": {"host": {"relaxed_in": "r²SCAN+rVV10", "relaxed_by": "our DFT code", "cell": {"a": 5.973}, "sites": [["In", "3c", 0, 0.5, 0.5], ["Al", "1a", 0, 0, 0], ["As", "4e", 0.2392, 0.2392, 0.2392]], "starting_structure": "an ordered model of a disordered alloy, made by putting other elements into a structure from the Materials Project or the Crystallography Open Database and relaxing it with the learned potential PET-OMat"}, "defect_in_r²SCAN+rVV10": {"supercell_vectors_Å": [[-5.973, -5.973, 5.973], [-5.973, 5.973, 5.973], [-5.973, 0.0, -11.945]], "the_16_nearest_atoms_from_the_guest_by_charge_Å": {"+1": [["As", 1.57, -1.55, -1.56], ["As", -1.57, -1.55, 1.57], ["As", -1.56, 1.57, -1.56], ["As", 1.56, 1.57, 1.56], ["In", -0.04, -3.02, -3.03], ["In", 0.04, -3.02, 3.03], ["In", 3.04, -3.02, 0.04], ["In", -3.04, -3.02, -0.04], ["In", -3.04, 0.06, 3.03], ["In", -3.04, -0.02, -3.03], ["In", 3.04, 0.06, -3.03], ["In", 3.04, -0.01, 3.04], ["In", 3.04, 3.05, -0.02], ["In", -3.04, 3.05, 0.03], ["In", -0.02, 3.05, 3.04], ["In", 0.02, 3.05, -3.04]]}}}, "notes": {"on all the methods": ["Charges from +1 to −3 were calculated, in a supercell of 48 atoms whose images lie 10.3 Å apart. There, at one mean-value k-point, away from Γ, VASP relaxed 45 defect structures with PBEsol, and then, with r²SCAN+rVV10, the best at each charge that the defect held. A relaxation stops, often at its first step in the second functional, once it is predicted to gain under 4 meV more in the first or 8 meV in the second (16 after its first step), and that gain is counted. One that runs out of steps may have up to 50 meV left. The size correction (after Kumagai and Oba) uses a static permittivity of 13.6. Of the structures in PBEsol, 20 began from random distortions, at charges of +1, 0 and −1. Where PBEsol left other forms near the best there, the lowest few were relaxed in r²SCAN+rVV10 too. Last, six in PBEsol began from the best structure of a nearby charge. That stage found no clearly lower state that is counted.", "Spin–orbit coupling is left out, and could move a level in the 6p shell of Pb by half an eV or more, though hardly one in its 6s shell.", "Only the nearest neighbours are listed, so longer bonds may be left out.", "Every value leaves out spin–orbit coupling, which in r²SCAN+rVV10 narrows the host's gap by 0.10 eV (14%).", "The host was relaxed with its symmetry kept. On a coarser k-mesh that both codes took, VASP's gap with the supercell's PAW files differs from our DFT code's in HSE06 by −0.013 eV (−1.3%), and in DD-RSH-CAM by −0.074 eV (−6.4%). The conduction-band bottom is set by our DFT code's gap, so depths below it from VASP's cells would change by as much against VASP's own.", "DD-RSH-CAM's share of exact exchange comes from the electronic permittivity in r²SCAN, and wasn't made self-consistent. Fitted to the screening in the random-phase approximation on r²SCAN's bands, its inverse range is 1.17 Å⁻¹.", "The search can still miss a lower structure. In 91 settled defects of a random sample, twelve further random starting structures at each charge that they held lowered the least energy at some Fermi level by over 0.1 eV in 11, in r²SCAN's first supercell. The median of those falls was 0.4 eV (17% of the gap), and the largest 1.9 eV. Counting unstable charges too, 27 of 424 states fell by over 0.1 eV. This record's values include no such further random structures.", "To scale any error here, 0.1 eV is 9.6% of this crystal's gap in HSE06. The tests and other runs of ours that the methods' notes cite mostly used earlier builds of the programs."], "on r²SCAN+rVV10": ["Aligned by the mean electrostatic potential, HSE06's valence-band top lies 0.17 eV below r²SCAN+rVV10's, and its conduction-band bottom 0.13 eV above r²SCAN+rVV10's, whose gap is 0.74 eV with the supercell's settings. Unless it is said below, a deep level stays put while those edges move, so its depth changes by that edge's shift.", "With r²SCAN+rVV10, VASP also relaxed the states that are stable or nearly so in a larger supercell, of 96 atoms whose images lie 14.6 Å apart, and corrected them likewise. That changed their energies by +0.01 eV at +1 and −0.02 eV at 0. In that cell they and the perfect crystal were last relaxed with four k-points in place of one, which by itself changed their energies by up to 0.02 eV. The results include those changes, while the structures are the first cell's. Any other charge takes the change of the nearest one that was repeated. Counting from the valence-band top, the first cell alone gave (+1/0) not settled.", "The level (+1/0) isn't settled: at a charge of 0, the search for a trapped electron found, as its lowest, one that has at most a quarter of its orbital on any one atom, and whose depth this method can't give. It isn't known whether the defect can turn negative.", "At a charge of +1, it has 4 As at 2.70 Å, where Al had 4 As at 2.47 Å.", "At a charge of −1 it or the atoms near it can rearrange, but the best such structure that was found misses being stable by 0.40 eV where it comes nearest: it has 4 As at 2.83 to 3.35 Å, where Al had 4 As at 2.47 Å, and lies 0.6 Å off the site, and one As atom has moved 1.4 Å away from the defect's site.", "These energies put the crystal 8 meV per atom above its competing phases of other formulas, which is within the functional's error, so it is taken as level with them, which narrows the chemical potentials' range or fixes them.", "These further numbers aren't settled. By r²SCAN+rVV10's own states, at +1, 0, −1, −2 and −3, (+1/0) lies 0.00 eV inside the conduction band. At a charge of 0 the search for a trapped electron found one that is bound by 0.02 eV, but only 22% of it lies on its leading atom. The distortion that traps the electron costs 0.17 eV, so that its light would peak at 0.85 eV.", "These numbers aren't settled, and are only for information. With the Fermi level at the valence-band top, the formation energy came out at 0.97 eV or less at a charge of 0. A bound isn't a run's energy, but that of the next charge with a weakly bound carrier added.", "With the Fermi level at the valence-band top, the formation energy is 4.60 eV at a charge of −2 and 6.72 eV at −3. By these runs those charges are never stable, and in a larger cell the defect may not keep them.", "With the Fermi level less than 0.06 eV above the valence-band top its energy is below zero, so it would form until it had pushed the Fermi level back.", "The chemical potentials rest on energies at 0 K in r²SCAN+rVV10, by our DFT code, of the elements, the host and any competing phases, each relaxed within its symmetry and searched for lower magnetic states in small cells. Those phases were picked from lists of known and predicted crystals by earlier calculations and learned potentials' estimates, so one may have been missed. Unmeasured cells that seem to be only the host with a little of the guest weren't counted.", "The potentials depend on a compound of which our lists have no measured structure. If it isn't really so stable, the defect would usually cost less."], "on HSE06": ["Our DFT code then relaxed the perfect cell and five of the defect's structures in HSE06, on the same lattice but without dispersion forces. The perfect cell's atoms hardly moved. The valence-band top and the gap of 1.04 eV are HSE06's by our DFT code for the crystal's own cell, whose atoms were relaxed likewise, but on a k-mesh and with its symmetry kept. That hardly changed the gap.", "At each structure's end our DFT code searched for a lower electronic state, with the net spin free. The atoms were held in that search, so it can miss a state that is lower only once they have moved. For the states that count it found none more than 0.03 eV lower.", "With r²SCAN+rVV10, VASP also relaxed the states that are stable or nearly so in a larger supercell, of 96 atoms whose images lie 14.6 Å apart, and corrected them likewise. That changed their energies by +0.01 eV at +1 and −0.02 eV at 0. In that cell they and the perfect crystal were last relaxed with four k-points in place of one, which by itself changed their energies by up to 0.02 eV. HSE06 wasn't run in that cell, and its energies at those charges are given the same changes. Any other charge takes the change of the nearest one that was repeated.", "As the Fermi level rises through the gap, the defect's charge goes from +1 to 0. (+1/0) isn't settled: at a charge of 0, the search for a trapped electron found, as its lowest, one that has at most a quarter of its orbital on any one atom, and whose depth this method can't give. It isn't known whether the defect can turn negative.", "Counting from the valence-band top, the study from r²SCAN+rVV10's energies, in the same gap, has (+1/0) not settled.", "At a charge of +1, it has 4 As at 2.69 Å, where Al had 4 As at 2.47 Å.", "At a charge of −1 it can rearrange, but the best such structure that was found misses being stable by 0.54 eV where it comes nearest: it has 4 As at 2.83 to 3.33 Å, where Al had 4 As at 2.47 Å, and lies 0.6 Å off the site, and one As atom has moved 1.4 Å away from the defect's site.", "The defect's own relaxation in HSE06 gained 0.01 eV at +1, 0.00 eV at 0, 0.01 eV at −1, 0.02 eV at −2 and 0.02 eV at −3.", "These further numbers aren't settled. By HSE06's own states, at +1, 0, −1, −2 and −3, (+1/0) lies 0.10 eV inside the conduction band."], "on DD-RSH-CAM": ["Our DFT code then relaxed the perfect cell and five of the defect's structures in DD-RSH-CAM, on the same lattice but without dispersion forces. The perfect cell's atoms hardly moved. The valence-band top and the gap of 1.15 eV are DD-RSH-CAM's by our DFT code for the crystal's own cell, whose atoms were relaxed likewise, but on a k-mesh and with its symmetry kept. That hardly changed the gap. DD-RSH-CAM's share of exact exchange falls from 100% at short range to 9% at long range, which is the inverse of the crystal's electronic permittivity, and is half way between at 0.4 Å.", "At each structure's end our DFT code searched for a lower electronic state, with the net spin free. The atoms were held in that search, so it can miss a state that is lower only once they have moved. For the states that count it found none more than 0.03 eV lower.", "With r²SCAN+rVV10, VASP also relaxed the states that are stable or nearly so in a larger supercell, of 96 atoms whose images lie 14.6 Å apart, and corrected them likewise. That changed their energies by +0.01 eV at +1 and −0.02 eV at 0. In that cell they and the perfect crystal were last relaxed with four k-points in place of one, which by itself changed their energies by up to 0.02 eV. DD-RSH-CAM wasn't run in that cell, and its energies at those charges are given the same changes. Any other charge takes the change of the nearest one that was repeated.", "As the Fermi level rises through the gap, the defect's charge goes from +1 to 0. (+1/0) isn't settled: at a charge of 0, the search for a trapped electron found, as its lowest, one that has at most a quarter of its orbital on any one atom, and whose depth this method can't give. It isn't known whether the defect can turn negative.", "Counting from the valence-band top, the study from r²SCAN+rVV10's energies, in HSE06's gap of 1.0 eV, has (+1/0) not settled.", "At a charge of +1, it has 4 As at 2.69 Å, where Al had 4 As at 2.47 Å.", "At a charge of −1 it can rearrange, but the best such structure that was found misses being stable by 0.38 eV where it comes nearest: it has 4 As at 2.83 to 3.32 Å, where Al had 4 As at 2.47 Å, and lies 0.6 Å off the site, and one As atom has moved 1.4 Å away from the defect's site.", "The defect's own relaxation in DD-RSH-CAM gained 0.00 eV at +1, 0.00 eV at 0, 0.01 eV at −1, 0.01 eV at −2 and 0.01 eV at −3.", "These further numbers aren't settled. By DD-RSH-CAM's own states, at +1, 0, −1, −2 and −3, (+1/0) lies 0.05 eV inside the conduction band."]}, "run_times": ["HSE06 single point, with a search for lower states, in our DFT code (48 atoms): 138 s on 8 vCPUs (AMD EPYC).", "HSE06 relaxation, with a search for lower states, in our DFT code, 6 runs (48 atoms): 60 to 496 s each on 8 vCPUs (AMD EPYC, Intel Xeon).", "HSE06 band edges of the host in our DFT code (8 atoms): 7 s on 16 vCPUs (AMD EPYC).", "HSE06 relaxation of the host's own cell in our DFT code (8 atoms): 22 s on 8 vCPUs (Intel Xeon).", "HSE06 band edges of the host in our DFT code (8 atoms): 18 s on 8 vCPUs (AMD EPYC).", "DD-RSH-CAM single point, with a search for lower states, in our DFT code (48 atoms): 179 s on 8 vCPUs (AMD EPYC).", "DD-RSH-CAM relaxation, with a search for lower states, in our DFT code, 6 runs (48 atoms): 82 to 1,099 s each on 8 vCPUs (AMD EPYC, Intel Xeon).", "DD-RSH-CAM band edges of the host in our DFT code (8 atoms): 8 s on 16 vCPUs (AMD EPYC).", "DD-RSH-CAM relaxation of the host's own cell in our DFT code (8 atoms): 57 s on 8 vCPUs (Intel Xeon).", "DD-RSH-CAM band edges of the host in our DFT code (8 atoms): 63 s on 8 vCPUs (Intel Xeon).", "HSE06 single point of a reference in our DFT code, 2 runs (1 atoms): 11 to 15 s each on 8 vCPUs (AMD EPYC).", "r²SCAN+rVV10 single point, with a search for lower states, in our DFT code, 2 runs (48 atoms): 31 to 72 s each on 8 vCPUs (AMD EPYC, Intel Xeon).", "r²SCAN+rVV10 single point of a reference in our DFT code, 2 runs (1 atoms): 3 to 4 s each on 8 vCPUs (AMD EPYC)."]}